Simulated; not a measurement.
{"formula": "MnIrO6", "space_group": "C2", "property": "band gap", "method": {"name": "HSE06, without phonons or spin–orbit coupling", "program": "dft", "known_error": "In our tests on 44 magnetic insulators of 3d metals, HSE06 missed the measured gap, mostly an edge of absorption, by 0.7 eV on average, and was usually too wide."}, "notes": ["Whether the gap is direct is judged in the zone of the magnetic cell, which is 4 times as large as the crystal's primitive cell and folds its bands.", "HSE06 with spin–orbit coupling isn't set up here for magnets.", "Spin–orbit coupling, which is left out, may change this gap.", "The remaining notes are on the crystal's structure and ground state.", "The ground state's band edges weren't searched for again with spin–orbit coupling, so its gap with that may be too wide. The ground state's two gaps alone don't show whether spin–orbit coupling has inverted the bands.", "r²SCAN+rVV10 can choose the wrong magnetic order, or give one to a crystal that really has none."], "caution": "Some of these results are doubtful; see the notes after them.", "structure": {"cell": {"a": 5.038, "b": 8.64, "c": 4.813, "beta": 111.25}, "sites": [["Mn", "2a", 0, 0, 0], ["Ir", "2a", 0, 0.6665, 0], ["O", "4c", 0.1816, 0.835, 0.2403], ["O", "4c", 0.233, 0.6425, 0.774], ["O", "4c", 0.2281, 0.0243, 0.7741]], "relaxed_in": "r²SCAN+rVV10", "starting_structure": "a calculated one from the Open Quantum Materials Database"}, "values": {"band_gap_eV": 1.52, "gap_type": "indirect", "least_direct_gap_eV": 1.61, "band_gap_with_spin_orbit_eV": null}, "ground_state": {"method": "r²SCAN+rVV10", "program": "dft", "energy_above_hull_meV_per_atom": 345, "band_gap_eV": 0.21, "band_gap_with_spin_orbit_eV": 0.06, "magnetic_order": "antiferromagnetic"}, "notes_on_the_results": {"notes": ["HSE06 can hold up moments and open a false gap in a compound of a 4d or 5d metal that is really a metal, as many ruthenates and molybdates are.", "The remaining notes are on the crystal's structure and ground state.", "Against the structure on which the magnetic orders were first compared, the lowest one's relaxation strains the crystal by up to 1.1% and shifts atoms by up to 0.09 Å."]}, "run_times": {"this_property": ["HSE06 single point with band energies (32 atoms, 30 k-points, bands at 7 k-points, spin-polarised): 2.5 min on 16 vCPUs (AMD EPYC)."]}}